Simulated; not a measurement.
{"formula": "C4H16Cl4CuN6", "space_group": "C2/c", "property": "band gap", "method": {"name": "HSE06, without phonons or spin–orbit coupling", "program": "dft", "known_error": "In our tests on 44 magnetic insulators of 3d metals, HSE06 missed the measured gap, mostly an edge of absorption, by 0.7 eV on average, and was usually too wide."}, "notes": ["Excitations within a partly filled d shell can absorb light far below this gap.", "Coordinates of k are in the reciprocal axes of the conventional cell.", "The remaining notes are on the crystal's structure and ground state.", "r²SCAN binds monovalent Cu in halides too weakly against divalent Cu and the metal, by 0.3 to 0.5 eV for each Cu atom in our tests against measurement. So it makes the real CuCl, CuBr and CuI unstable, and halides with less Cu too stable.", "r²SCAN+rVV10 can choose the wrong magnetic order, or give one to a crystal that really has none."], "values": {"band_gap_eV": 2.93, "gap_type": "indirect", "valence_top_at": "zone-boundary point k = (0, 0, 0.5)", "conduction_bottom_at": "zone-boundary point k = (1, 0, 0)", "least_direct_gap_eV": 2.98, "least_direct_gap_at": "zone-boundary point k = (0, 0, 0.5)", "sizes_of_the_largest_moments_within_atomic_spheres_μB": {"Cu": 0.65}}, "structure": {"cell": {"a": 11.037, "b": 7.779, "c": 15.532, "beta": 103.95}, "sites": [["Cu", "4e", 0, 0.1502, 0.25], ["C", "8f", 0.0399, 0.3732, 0.8554], ["C", "8f", 0.1619, 0.427, 0.0062], ["N", "8f", 0.0691, 0.3457, 0.9504], ["N", "8f", 0.1973, 0.3784, 0.0909], ["N", "8f", 0.2205, 0.4424, 0.4783], ["H", "8f", 0.0035, 0.5029, 0.8386], ["H", "8f", 0.032, 0.2814, 0.6746], ["H", "8f", 0.0313, 0.2429, 0.9742], ["H", "8f", 0.1221, 0.3534, 0.8289], ["H", "8f", 0.1493, 0.2843, 0.1134], ["H", "8f", 0.2026, 0.4077, 0.4135], ["H", "8f", 0.1972, 0.0965, 0.4818], ["H", "8f", 0.2537, 0.0377, 0.864], ["Cl", "8f", 0.0062, 0.0682, 0.1112], ["Cl", "8f", 0.2004, 0.2345, 0.2893]], "relaxed_in": "r²SCAN+rVV10", "starting_structure": "a measured one from the Crystallography Open Database"}, "ground_state": {"method": "r²SCAN+rVV10", "program": "dft", "energy_above_hull_meV_per_atom": 116, "band_gap_eV": 1.26, "magnetic_order": "antiferromagnetic"}, "notes_on_the_results": {"notes": ["The remaining notes are on the crystal's structure and ground state.", "Its volume ends 6% smaller than in the measured structure from which it began. The calculation leaves out thermal and zero-point expansion."]}, "run_times": {"this_property": ["HSE06 single point with band energies (62 atoms, 15 k-points, bands at 5 k-points, spin-polarised): 96 s on 32 vCPUs (Intel Xeon)."]}}